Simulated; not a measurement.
{"formula": "Nb2Ru2In", "space_group": "Cmcm", "property": "plasma frequency and Fermi velocity", "method": {"name": "r²SCAN", "program": "The DFT code and BoltzTraP2 26.3.1", "known_error": "In our tests on 28 metals, its plasma frequencies missed the measured ones by 13% in the median and were mostly too high, most of all in the magnets Fe and FeSn, at 1.7 and 2.6 times the measured."}, "notes": ["BoltzTraP2 interpolated the bands from 1480 irreducible k-points. The sums over the Fermi surface are at 300 K, without spin–orbit coupling. The plasma frequency is Drude's, unscreened. All electrons are taken to have one mean free path λ, which isn't calculated. Correlations that make electrons heavier are left out."], "structure": {"cell": {"a": 3.214, "b": 22.776, "c": 4.489}, "sites": [["Nb", "4c", 0, 0.0522, 0.25], ["Nb", "4c", 0, 0.2454, 0.25], ["Ru", "4c", 0, 0.457, 0.25], ["Ru", "4c", 0, 0.6448, 0.25], ["In", "4c", 0, 0.8533, 0.25]], "relaxed_in": "r²SCAN", "starting_structure": "a calculated one from the Alexandria database"}, "values": {"plasma_frequency_eV": 2.69, "rms_fermi_velocity_1e5_m_per_s": 4.14, "resistivity_times_mean_free_path_1e-16_ohm_m2": 31.5, "lowest_plasma_frequency_eV": 1.52, "highest_plasma_frequency_eV": 3.14, "resistivity_times_mean_free_path_along_best_axis_1e-16_ohm_m2": 21.8, "resistivity_times_mean_free_path_along_worst_axis_1e-16_ohm_m2": 87.9}, "ground_state": {"method": "r²SCAN", "program": "dft", "energy_above_hull_meV_per_atom": 57, "magnetic_order": "none"}, "notes_on_the_results": {"notes": ["The plasma frequency is 3.14 eV along c, 3.09 along a and 1.52 along b, with a root mean square of 2.69.", "The resistivity times λ is 21.8 × 10⁻¹⁶ Ω m² along a, 26.3 along c and 87.9 along b, with a harmonic mean of 31.5."]}, "run_times": {"this_property": ["r²SCAN single point with band energies, 8 runs (10 atoms, 405 k-points): from 20 s (bands at 112 k-points) to 52 s (bands at 740 k-points) on 16 vCPUs, summing to 4.5 min.", "BoltzTraP2, band interpolation and Boltzmann transport, 4 runs (10 atoms, 6 bands): from 4 s (112 irreducible k-points) to 18 s (1,480 irreducible k-points) on 4 vCPUs (AMD EPYC), summing to 34 s.", "Together these used 75 vCPU-minutes."]}}